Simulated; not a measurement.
{"series": "Ions by the loss of O from C(O)X, in the gas", "what_changes": "the ligand X", "about": "These values are gathered from the members' own records, and the series may have further members that aren't given here. A pair of members is compared in the methods that have both. The methods disagree on it if two put it in opposite orders, each by more than any stated margin, and it's otherwise too close to tell if one is within that margin. Signs are counted likewise. A percentage is null where the mean size is within the margin. Agreement between methods doesn't show that they're right.", "quantities": [{"quantity": "the threshold at 0 K of dissociative attachment, with the electron on what is lost, in eV", "methods_and_checks": ["A threshold is the least energy that an electron has to bring for the parts at rest, with no barrier or resonance calculated, and a negative one means that the step gives out energy. Single points in PySCF, in a triple-zeta basis with diffuse functions (quadruple zeta for CCSD(T)), on ωB97X-D3(BJ) structures, with a shared spin–orbit shift and, unless the value is vertical, zero-point energy. A member may never have been made. Each ion has the lowest form that any start reached. Other isomers weren't searched for, and may lie lower. Thresholds of attachment aren't checked against measurements."], "members": [{"member": "e⁻ + HCO → CH + O⁻ (X = H)", "ωB97M-V": 6.82, "PBE0-D3(BJ)": 7.01, "r²SCAN-D4": 7.03, "B2GP-PLYP-D3(BJ)": 6.87, "CCSD(T)": 6.77}, {"member": "e⁻ + FCO → CF + O⁻ (X = F)", "ωB97M-V": 5.39, "PBE0-D3(BJ)": 5.61, "r²SCAN-D4": 5.63, "B2GP-PLYP-D3(BJ)": 5.48, "CCSD(T)": 5.41}, {"member": "e⁻ + ClCO → CCl + O⁻ (X = Cl)", "ωB97M-V": 5.77, "PBE0-D3(BJ)": 5.92, "r²SCAN-D4": 5.91, "B2GP-PLYP-D3(BJ)": 5.85, "CCSD(T)": 5.75}, {"member": "e⁻ + COBr → CBr + O⁻ (X = Br)", "ωB97M-V": 6.19, "PBE0-D3(BJ)": 6.21, "r²SCAN-D4": 6.18, "B2GP-PLYP-D3(BJ)": 6.2, "CCSD(T)": 6.12}], "agreement": {"margin": 0.05, "all methods": {"on_each_member's_sign": {"agree": 4, "disagree": 0}, "on_each_pair's_order": {"agree": 6, "disagree": 0}}, "PBE0-D3(BJ) against ωB97M-V": {"on_each_member's_sign": {"agree": 4, "disagree": 0}, "on_each_pair's_order": {"agree": 6, "disagree": 0}, "mean_difference": 0.145, "mean_absolute_difference_as_percent_of_the_mean_size": 2.4, "mean_absolute_difference_in_changes_between_members_as_percent_of_their_mean_size": 13.6}, "r²SCAN-D4 against ωB97M-V": {"on_each_member's_sign": {"agree": 4, "disagree": 0}, "on_each_pair's_order": {"agree": 6, "disagree": 0}, "mean_difference": 0.145, "mean_absolute_difference_as_percent_of_the_mean_size": 2.5, "mean_absolute_difference_in_changes_between_members_as_percent_of_their_mean_size": 17.4}, "B2GP-PLYP-D3(BJ) against ωB97M-V": {"on_each_member's_sign": {"agree": 4, "disagree": 0}, "on_each_pair's_order": {"agree": 6, "disagree": 0}, "mean_difference": 0.0575, "mean_absolute_difference_as_percent_of_the_mean_size": 1.0, "mean_absolute_difference_in_changes_between_members_as_percent_of_their_mean_size": 5.7}, "CCSD(T) against ωB97M-V": {"on_each_member's_sign": {"agree": 4, "disagree": 0}, "on_each_pair's_order": {"agree": 6, "disagree": 0}, "mean_difference": -0.03, "mean_absolute_difference_as_percent_of_the_mean_size": 0.7, "mean_absolute_difference_in_changes_between_members_as_percent_of_their_mean_size": 6.4}}}, {"quantity": "the threshold at 0 K of dissociative ionisation, in eV", "methods_and_checks": ["A threshold is the least energy that an electron has to bring for the parts at rest, with no barrier or resonance calculated, and a negative one means that the step gives out energy. Single points in PySCF, in a triple-zeta basis with diffuse functions (quadruple zeta for CCSD(T)), on ωB97X-D3(BJ) structures, with a shared spin–orbit shift and, unless the value is vertical, zero-point energy. A member may never have been made. Each ion has the lowest form that any start reached. Other isomers weren't searched for, and may lie lower. The check that follows covers only the members that are marked as within it. On 16 measured thresholds of dissociative ionisation (of halomethanes, three hydrides and three carbonyls), ωB97M-V is off by a mean of 0.25 eV (2.1%), which passes the limit of 3% that was set beforehand, as do its trends."], "members": [{"member": "e⁻ + HCO → CH⁺ + O + 2 e⁻ (X = H)", "ωB97M-V": 18.95, "PBE0-D3(BJ)": 19.36, "r²SCAN-D4": 19.47, "B2GP-PLYP-D3(BJ)": 19.03, "CCSD(T)": 18.76}, {"member": "e⁻ + FCO → CF⁺ + O + 2 e⁻ (X = F)", "ωB97M-V": 15.96, "PBE0-D3(BJ)": 16.37, "r²SCAN-D4": 16.56, "B2GP-PLYP-D3(BJ)": 16.09, "CCSD(T)": 15.86}, {"member": "e⁻ + ClCO → CCl⁺ + O + 2 e⁻ (X = Cl)", "ωB97M-V": 16.03, "PBE0-D3(BJ)": 16.36, "r²SCAN-D4": 16.5, "B2GP-PLYP-D3(BJ)": 16.11, "CCSD(T)": 15.93}, {"member": "e⁻ + COBr → CBr⁺ + O + 2 e⁻ (X = Br)", "ωB97M-V": 16.34, "PBE0-D3(BJ)": 16.49, "r²SCAN-D4": 16.6, "B2GP-PLYP-D3(BJ)": 16.3, "CCSD(T)": 16.14}], "agreement": {"margin": 0.05, "all methods": {"on_each_member's_sign": {"agree": 4, "disagree": 0}, "on_each_pair's_order": {"agree": 4, "disagree": 1, "too_close_to_tell": 1}}, "PBE0-D3(BJ) against ωB97M-V": {"on_each_member's_sign": {"agree": 4, "disagree": 0}, "on_each_pair's_order": {"agree": 5, "disagree": 0, "too_close_to_tell": 1}, "mean_difference": 0.325, "mean_absolute_difference_as_percent_of_the_mean_size": 1.9, "mean_absolute_difference_in_changes_between_members_as_percent_of_their_mean_size": 9.3}, "r²SCAN-D4 against ωB97M-V": {"on_each_member's_sign": {"agree": 4, "disagree": 0}, "on_each_pair's_order": {"agree": 4, "disagree": 1, "too_close_to_tell": 1}, "mean_difference": 0.462, "mean_absolute_difference_as_percent_of_the_mean_size": 2.7, "mean_absolute_difference_in_changes_between_members_as_percent_of_their_mean_size": 11.5}, "B2GP-PLYP-D3(BJ) against ωB97M-V": {"on_each_member's_sign": {"agree": 4, "disagree": 0}, "on_each_pair's_order": {"agree": 5, "disagree": 0, "too_close_to_tell": 1}, "mean_difference": 0.0625, "mean_absolute_difference_as_percent_of_the_mean_size": 0.5, "mean_absolute_difference_in_changes_between_members_as_percent_of_their_mean_size": 5.5}, "CCSD(T) against ωB97M-V": {"on_each_member's_sign": {"agree": 4, "disagree": 0}, "on_each_pair's_order": {"agree": 6, "disagree": 0}, "mean_difference": -0.147, "mean_absolute_difference_as_percent_of_the_mean_size": 0.9, "mean_absolute_difference_in_changes_between_members_as_percent_of_their_mean_size": 4.2}}}, {"quantity": "the threshold at 0 K of dissociative attachment, with the electron on what remains, in eV", "methods_and_checks": ["A threshold is the least energy that an electron has to bring for the parts at rest, with no barrier or resonance calculated, and a negative one means that the step gives out energy. Single points in PySCF, in a triple-zeta basis with diffuse functions (quadruple zeta for CCSD(T)), on ωB97X-D3(BJ) structures, with a shared spin–orbit shift and, unless the value is vertical, zero-point energy. A member may never have been made. Each ion has the lowest form that any start reached. Other isomers weren't searched for, and may lie lower. Thresholds of attachment aren't checked against measurements."], "members": [{"member": "e⁻ + HCO → CH⁻ + O (X = H)", "ωB97M-V": 7.05, "PBE0-D3(BJ)": 6.99, "r²SCAN-D4": 6.99, "B2GP-PLYP-D3(BJ)": 7.06, "CCSD(T)": 6.97}, {"member": "e⁻ + FCO → CF⁻ + O (X = F)", "ωB97M-V": 6.4, "PBE0-D3(BJ)": 6.4, "r²SCAN-D4": 6.42, "B2GP-PLYP-D3(BJ)": 6.41, "CCSD(T)": 6.38}, {"member": "e⁻ + ClCO → CCl⁻ + O (X = Cl)", "ωB97M-V": 6.08, "PBE0-D3(BJ)": 6.02, "r²SCAN-D4": 6.04, "B2GP-PLYP-D3(BJ)": 6.04, "CCSD(T)": 5.98}, {"member": "e⁻ + COBr → CBr⁻ + O (X = Br)", "ωB97M-V": 6.2, "PBE0-D3(BJ)": 6.03, "r²SCAN-D4": 6.04, "B2GP-PLYP-D3(BJ)": 6.11, "CCSD(T)": 6.06}], "agreement": {"margin": 0.05, "all methods": {"on_each_member's_sign": {"agree": 4, "disagree": 0}, "on_each_pair's_order": {"agree": 5, "disagree": 0, "too_close_to_tell": 1}}, "PBE0-D3(BJ) against ωB97M-V": {"on_each_member's_sign": {"agree": 4, "disagree": 0}, "on_each_pair's_order": {"agree": 5, "disagree": 0, "too_close_to_tell": 1}, "mean_difference": -0.0725, "mean_absolute_difference_as_percent_of_the_mean_size": 1.1, "mean_absolute_difference_in_changes_between_members_as_percent_of_their_mean_size": 16.4}, "r²SCAN-D4 against ωB97M-V": {"on_each_member's_sign": {"agree": 4, "disagree": 0}, "on_each_pair's_order": {"agree": 5, "disagree": 0, "too_close_to_tell": 1}, "mean_difference": -0.06, "mean_absolute_difference_as_percent_of_the_mean_size": 1.1, "mean_absolute_difference_in_changes_between_members_as_percent_of_their_mean_size": 18.0}, "B2GP-PLYP-D3(BJ) against ωB97M-V": {"on_each_member's_sign": {"agree": 4, "disagree": 0}, "on_each_pair's_order": {"agree": 6, "disagree": 0}, "mean_difference": -0.0275, "mean_absolute_difference_as_percent_of_the_mean_size": 0.6, "mean_absolute_difference_in_changes_between_members_as_percent_of_their_mean_size": 11.3}, "CCSD(T) against ωB97M-V": {"on_each_member's_sign": {"agree": 4, "disagree": 0}, "on_each_pair's_order": {"agree": 6, "disagree": 0}, "mean_difference": -0.085, "mean_absolute_difference_as_percent_of_the_mean_size": 1.3, "mean_absolute_difference_in_changes_between_members_as_percent_of_their_mean_size": 12.2}}}]}